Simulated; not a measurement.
{"property": "how strain changes a point defect's energies", "host": "fluorite-type CoSi2", "formula": "CoSi2", "defect": "S on a site of Si", "symbol": "S_Si", "method": "Plane-wave PAW DFT, in a supercell of 96 sites with 6×6×6 k-points, Methfessel–Paxton smearing of 0.2 eV and the defect's own symmetry, at 0 K and without vibrations, dispersion or spin–orbit coupling. It started on that site and was rattled and relaxed, and no other site was searched. PBEsol relaxed the atoms to 0.005 eV/Å without strain, and to 0.01 at each strain of the series. r²SCAN and RPBE each moved the atoms again, without strain. Each method has its own lattice and elastic constants, and its cutoff's middle is 390 eV in PBEsol, 570 eV in r²SCAN and 390 eV in RPBE. Each relaxed cell was searched for lower electronic states of that symmetry. A strained one starts from the unstrained structure and magnetic order, so another form may come lower under strain. Dipoles come from the stress less the perfect supercell's, averaged over the defect's own symmetry.", "known_error": "On about 4×4×4 k-points the main method (PBEsol, or RPBE in Fe, Co and Ni) missed 63 measured volumes of solutes and vacancies in elemental metals by just over 25% of their mean size on average, with every clear sign right, which narrowly fails a mark that was set beforehand. It was worst in iron and for both vacancies that were checked, whose contractions came out about twice the measured ones. No compound was checked. The series' departures from straight lines depend on the k-mesh, and are unsure.", "definitions": "Strain and stress are positive in tension. The conventional cell's a lies along x and its b in the plane of x and y, and tensors are listed as xx, yy, zz, yz, xz and xy. The elastic dipole is minus the formation energy's slope in the strain, with the atoms' chemical potentials fixed. The relaxation volume is that energy's slope in the pressure, where 1 Å³ is 6.24 meV/GPa. It's the crystal's change of volume at a fixed number of sites. An atom's listed neighbours are only its nearest, and may leave out bonds that are over about a tenth longer. Under biaxial strain the crystal is a film on the named plane with a free face, and under uniaxial stress a bar along the named direction with free sides, both by linear elasticity.", "notes": [], "host_crystal": {"space_group": "Fm-3m", "a_b_c_Å": {"PBEsol": [5.312, 5.312, 5.312], "r²SCAN": [5.315, 5.315, 5.315], "RPBE": [5.391, 5.391, 5.391]}, "volume_per_atom_Å3": {"PBEsol": 12.49, "r²SCAN": 12.51, "RPBE": 13.05}, "bulk_modulus_GPa": {"PBEsol": 194, "r²SCAN": 197, "RPBE": 171}, "elastic_constants_in_PBEsol_GPa": {"C11": 263, "C12": 160, "C44": 96}}, "structure_in_PBEsol": {"point_group_within_0.04_Å": "-43m", "in_words": "One S has 4 Co at 2.19 Å, and lies on a site of Si, which in the perfect crystal has 4 neighbours at a mean 2.30 Å.", "nearest_atoms_Å": ["S 0.00 0.00 0.00", "Co -1.27 -1.27 -1.27", "Co -1.27 1.27 1.27", "Co 1.27 1.27 -1.27", "Co 1.27 -1.27 1.27"]}, "Bader_charges_and_volumes_in_PBEsol": "S -0.57 e and 14.8 Å³; the perfect host's Co -1.17 e and 13.5 Å³; the perfect host's Si +0.58 e and 12.0 Å³", "elastic_dipole_eV": {"PBEsol": [-0.1, -0.1, -0.1, 0.0, 0.0, 0.0], "r²SCAN": [0.3, 0.3, 0.3, 0.0, 0.0, 0.0], "RPBE": [0.6, 0.6, 0.6, 0.0, 0.0, 0.0]}, "relaxation_volume_Å3": {"PBEsol": -0.1, "r²SCAN": 0.3, "RPBE": 0.6}, "slopes_of_the_formation_energy": {"meV_per_%_of_biaxial_strain": {"(0 0 1)": {"PBEsol": 1, "r²SCAN": -3, "RPBE": -5}}, "meV_per_%_of_strain_under_uniaxial_stress": {"[1 0 0]": {"PBEsol": 0, "r²SCAN": -1, "RPBE": -1}}}, "agreement_of_the_methods": "Each of the defect's volumes and slopes has 3 methods. All are close to zero in every method.", "series_in_PBEsol": {"hydrostatic_pressure": {"volume_change_%": [-1.5, 0.0, 1.5], "pressure_GPa": [3.02, 0.0, -2.81], "defect": {"change_in_formation_energy_meV": [-2, 0, 0], "mean_distance_from_S_to_its_4_nearest_Co_Å": [2.184, 2.195, 2.206]}}, "biaxial_strain_on_(0 0 1)": {"strain_%": [-2.0, -1.0, 0.0, 1.0, 2.0], "stress_GPa": [-4.57, -2.27, 0.0, 2.28, 4.63], "volume_change_per_unit_strain": 0.78, "defect": {"change_in_formation_energy_meV": [-2, -1, 0, -1, -8], "mean_distance_from_S_to_its_4_nearest_Co_Å": [2.185, 2.189, 2.195, 2.201, 2.208]}}, "uniaxial_stress_along_[1 0 0]": {"strain_%": [-1.0, 0.0, 1.0], "stress_GPa": [-1.47, 0.0, 1.36], "volume_change_per_unit_strain": 0.24, "defect": {"change_in_formation_energy_meV": [-1, 0, 0], "mean_distance_from_S_to_its_4_nearest_Co_Å": [2.193, 2.195, 2.196]}}}, "run_times": ["PBEsol relaxation, in the DFT code (96 atoms): 21 s on 16 vCPUs (AMD EPYC).", "PBEsol relaxation and search for lower states of the perfect supercell, in the DFT code (96 atoms): 55 s on 16 vCPUs (AMD EPYC).", "PBEsol relaxation and search for lower states, in the DFT code (96 atoms): 215 s on 16 vCPUs (Intel Xeon).", "PBEsol relaxations and searches for lower states under strain of the perfect supercell, in the DFT code, 3 runs (96 atoms): 101 to 382 s each on 16 vCPUs (AMD EPYC).", "PBEsol relaxations and searches for lower states under strain, in the DFT code, 3 runs (96 atoms): 360 to 769 s each on 16 vCPUs (AMD EPYC, Intel Xeon).", "r²SCAN relaxation and search for lower states of the perfect supercell, in the DFT code (96 atoms): 144 s on 16 vCPUs (AMD EPYC).", "r²SCAN relaxation and search for lower states, in the DFT code (96 atoms): 968 s on 16 vCPUs (Intel Xeon).", "RPBE relaxation and search for lower states of the perfect supercell, in the DFT code (96 atoms): 84 s on 16 vCPUs (AMD EPYC).", "RPBE relaxation and search for lower states, in the DFT code (96 atoms): 282 s on 16 vCPUs (Intel Xeon)."]}